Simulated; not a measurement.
{"formula": "NH5FeP3O10", "space_group": "C2/c", "property": "magnetic ground state among collinear orders", "method": {"name": "r²SCAN+U (U = 2.5 eV on Fe)", "program": "dft", "known_error": "On oxides and halides with a U in our tests, it told rightly whether a magnet has a net moment or is an antiferromagnet in 158 of 184, missed measured ordered moments by 0.3 μB on average, and gave an order to 10 of 11 that really have none. Its competing phases and elements may have used one too. Put on one zero, their energies agreed within 0.13 meV per atom in nine of ten, but about one magnetic run in fifty ended in another state."}, "notes": ["The moments are spins alone, and a site's is that within a sphere whose radius is about 0.4 of its atom's shortest bond.", "A label such as O1 counts that element's sites, in the structure's order.", "In our tests on oxides, the gap in r²SCAN with a U missed measured ones by 0.5 eV on average, and was about as often too wide as too narrow."], "caution": "Some of these results are doubtful; see the notes after them.", "values": {"magnetic_order": "antiferromagnetic", "kind_of_order_is_decided_in_this_method": true, "net_moment_μB_per_formula_unit": 0.0, "site_moments_μB": {"Fe": [4.09, -4.09], "O1": [0.06, -0.06], "O4": [0.06, -0.06], "O5": [0.06, -0.06]}, "list_of_orders": [{"order": "the ground state's order (spins opposed in all of the Fe–Fe pairs at 6.08 Å, all at 6.33 Å and none at 7.37 Å)", "energy_meV_per_magnetic_atom": -13.4}, {"order": "spins opposed in none of the Fe–Fe pairs at 6.08 Å, all at 6.33 Å and all at 7.37 Å", "energy_meV_per_magnetic_atom": -11.9}, {"order": "spins opposed in half of the Fe–Fe pairs at 6.08 Å, half at 6.33 Å and all at 7.37 Å", "energy_meV_per_magnetic_atom": -6.8}, {"order": "spins opposed in half of the Fe–Fe pairs at 6.08 Å, half at 6.33 Å and none at 7.37 Å", "energy_meV_per_magnetic_atom": -6.8}, {"order": "parallel spins", "energy_meV_per_magnetic_atom": 0}]}, "structure": {"cell": {"a": 12.204, "b": 8.275, "c": 9.579, "beta": 113.39}, "sites": [["N", "4e", 0, 0.5508, 0.25], ["H", "4c", 0.25, 0.25, 0], ["H", "8f", 0.0092, 0.4771, 0.3392], ["H", "8f", 0.0754, 0.3778, 0.78], ["Fe", "4d", 0.25, 0.25, 0.5], ["P", "4e", 0, 0.1183, 0.25], ["P", "8f", 0.2125, 0.0728, 0.7934], ["O", "8f", 0.0736, 0.2139, 0.3887], ["O", "8f", 0.0812, 0.004, 0.1995], ["O", "8f", 0.1877, 0.2221, 0.8704], ["O", "8f", 0.2121, 0.4474, 0.5945], ["O", "8f", 0.2402, 0.3877, 0.3252]], "relaxed_in": "r²SCAN+U (U = 2.5 eV on Fe)", "starting_structure": "a calculated one from the Materials Project"}, "ground_state": {"method": "r²SCAN+U", "program": "dft", "energy_above_hull_meV_per_atom": 0}, "notes_on_the_results": {"notes": ["By their coarse meshes of k-points, the list's energies can be several meV off.", "Spins are opposed in all of the Fe–Fe pairs at 6.08 Å and in all at 6.33 Å. The spins form alternating (001) layers, 4.4 Å apart. With its spins parallel, the net moment is 5.00 μB per formula unit, which counts the spin outside the spheres too.", "This is the lowest state found from seven collinear starts. The list's distances and energies, per Fe, are from rougher runs with fewer k-points, on the structure relaxed from parallel spins. With the two compared states relaxed and with the full k-points, this state lies 13.5 meV per Fe below parallel spins. The list leaves out further states, from −1.7 up."]}}